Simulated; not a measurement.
{"formula": "Ag2GaSbSe4", "space_group": "I-4", "property": "infrared spectrum", "method": {"name": "r²SCAN+rVV10, from the harmonic vibrations at Γ and the Born charges, with the response to a field in r²SCAN", "program": "dft", "known_error": "In our tests of r²SCAN on 200 measured infrared and Raman lines of 41 crystals, half of the frequencies were within 1.6% and nine in ten within 7%, soft ones worst, but no intensity was compared with a measurement."}, "notes": ["By symmetry, the optical modes are 3A, seen in Raman spectra alone; and 6B + 6E, seen in both Raman and infrared spectra.", "Only a few kinds of bond are examined in naming a mode's motion, so it may also stretch others.", "The lines are at their harmonic, transverse frequencies, and a negative one is imaginary. Stability away from Γ wasn't calculated. Intensities are areas, averaged over directions and for a mole of the formula as it's written. A relative one has the largest as 100, and is null where symmetry forbids the line. Brackets give the direction of the field that is absorbed. Only the main shares of the kinetic energy are given.", "The values leave out spin–orbit coupling.", "The remaining notes are on the crystal's structure and ground state.", "r²SCAN+rVV10 puts Cu's and Ag's filled d levels too high, so such a compound's gap is typically 0.6 to 1.1 eV too narrow, and can close."], "caution": "Some of these results are doubtful; see the notes after them.", "values": {"infrared_active_lines": 12, "strongest_line_cm-1": 226, "its_intensity_km_per_mol": 354, "total_intensity_km_per_mol": 1593, "highest_polar_longitudinal_frequency_cm-1": 244, "lines": [{"frequency_cm-1": -19, "symmetry": "E (⊥ c)", "relative_intensity": 8, "raman_active": true, "kinetic_energy": "Ag 52%, Se 39%"}, {"frequency_cm-1": 42, "symmetry": "B (∥ c)", "relative_intensity": 0, "raman_active": true, "kinetic_energy": "Ag 53%, Se 21%"}, {"frequency_cm-1": 48, "symmetry": "B (∥ c)", "relative_intensity": 1, "raman_active": true, "kinetic_energy": "Ag 56%, Se 28%"}, {"frequency_cm-1": 52, "symmetry": "E (⊥ c)", "relative_intensity": 8, "raman_active": true, "kinetic_energy": "Ag 36%, Se 34%, Sb 17%"}, {"frequency_cm-1": 115, "symmetry": "E (⊥ c)", "relative_intensity": 7, "raman_active": true, "kinetic_energy": "Ag 54%, Se 27%, Ga 15%"}, {"frequency_cm-1": 130, "symmetry": "B (∥ c)", "relative_intensity": 44, "raman_active": true, "kinetic_energy": "Se 55%, Ag 24%, Ga 19%"}, {"frequency_cm-1": 140, "symmetry": "B (∥ c)", "relative_intensity": 70, "raman_active": true, "kinetic_energy": "Sb 46%, Se 32%, Ag 17%"}, {"frequency_cm-1": 140, "symmetry": "E (⊥ c)", "relative_intensity": 65, "raman_active": true, "kinetic_energy": "Se 47%, Sb 40%"}, {"frequency_cm-1": 149, "symmetry": "A", "relative_intensity": null, "raman_active": true, "kinetic_energy": "Se 100%"}, {"frequency_cm-1": 154, "symmetry": "A", "relative_intensity": null, "raman_active": true, "kinetic_energy": "Se 100%"}, {"frequency_cm-1": 156, "symmetry": "E (⊥ c)", "relative_intensity": 71, "raman_active": true, "kinetic_energy": "Se 69%, Ag 17%"}, {"frequency_cm-1": 159, "symmetry": "B (∥ c)", "relative_intensity": 12, "raman_active": true, "kinetic_energy": "Se 73%, Ag 19%"}, {"frequency_cm-1": 193, "symmetry": "A", "relative_intensity": null, "raman_active": true, "kinetic_energy": "Se 100%"}, {"frequency_cm-1": 226, "symmetry": "E (⊥ c)", "relative_intensity": 100, "raman_active": true, "kinetic_energy": "Ga 58%, Se 41%", "motion": "stretches Ga–Se"}, {"frequency_cm-1": 228, "symmetry": "B (∥ c)", "relative_intensity": 65, "raman_active": true, "kinetic_energy": "Ga 52%, Se 46%", "motion": "stretches Ga–Se"}]}, "structure": {"cell": {"a": 6.054, "c": 11.974}, "sites": [["Ag", "2a", 0, 0, 0], ["Ag", "2c", 0, 0.5, 0.25], ["Ga", "2b", 0, 0, 0.5], ["Sb", "2d", 0, 0.5, 0.75], ["Se", "8g", 0.2224, 0.2441, 0.3869]], "relaxed_in": "r²SCAN+rVV10", "starting_structure": "a calculated one from the Alexandria database"}, "ground_state": {"method": "r²SCAN+rVV10", "program": "dft", "energy_above_hull_meV_per_atom": 125, "magnetic_order": "none"}, "notes_on_the_results": {"notes": ["The Born charges, as means over directions and each element's atoms, are 1.14 for Ag, 2.83 for Ga, 3.17 for Sb and −2.07 for Se. A line's dipole needn't follow from the mean Born charges, since their principal values run from 2.44 to 3.61 for Ga and from −3.91 to −0.88 for Se.", "The lowest vibration at Γ, at 19i cm⁻¹, is too near zero to tell whether the crystal would distort."]}, "run_times": {"this_property": ["r²SCAN+rVV10 finite-difference Γ-point phonons with their ground state, 2 runs (8 atoms): 1.8 min (5×5×5 k-mesh) and 6.6 min (432 k-points) on 16 vCPUs (Intel Xeon).", "r²SCAN DFPT permittivity and Born charges with their ground state (8 atoms, 5×5×5 k-mesh, further k-points of its own for the field's response): 52 s on 16 vCPUs (Intel Xeon).", "Together these used 2.5 vCPU-hours."]}}